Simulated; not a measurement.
{"formula": "PtSO4", "space_group": "Cc", "property": "spin–orbit splittings at the band edges", "method": {"name": "r²SCAN with spin–orbit coupling", "program": "dft", "known_error": "In our tests on 11 semiconductors with no atom heavier than tellurium, r²SCAN's split-off energies were typically 5% under the measured ones (in Carrier and Wei, arXiv:cond-mat/0403409), while its gaps are usually too narrow, and its spin splittings have had only one test against measurement (Sakano et al., arXiv:1205.3005)."}, "notes": ["The bands, and so the gap, were made self-consistent with spin–orbit coupling, with no atom moved.", "Coordinates of k are in the reciprocal axes of the conventional cell.", "The remaining notes are on the crystal's structure and ground state.", "In our tests on compounds of Rh, Ir, Pd, Pt or Au with oxygen or a halogen, the gap in r²SCAN+rVV10 was typically 30 to 50% narrower than HSE06's, which may itself be too wide.", "With spin–orbit coupling a gap in r²SCAN+rVV10 is usually too narrow, so it needn't be nearer the real one than the gap without."], "caution": "Some of these results are doubtful; see the notes after them.", "values": {"r²SCAN_gap_without_the_coupling_eV": 2.15, "r²SCAN_gap_with_the_coupling_eV": 1.92, "valence_top_at": "near k = (0.01, 0.87, 0.01)", "conduction_bottom_at": "near k = (0, 0, 0.17)", "valence_spin_splitting_meV": 34, "valence_spin_splitting_coefficient_α_eV_Å": 0.21, "conduction_spin_splitting_meV": 1, "conduction_spin_splitting_coefficient_α_eV_Å": "under 0.05"}, "structure": {"cell": {"a": 8.634, "b": 8.635, "c": 9.067, "beta": 103.35}, "sites": [["Pt", "4a", 0, 0.0577, 0], ["Pt", "4a", 0.0404, 0.4396, 0.6744], ["S", "4a", 0.2702, 0.1902, 0.5872], ["S", "4a", 0.2702, 0.3099, 0.0872], ["O", "4a", 0.119, 0.2548, 0.9877], ["O", "4a", 0.1663, 0.2422, 0.6871], ["O", "4a", 0.1924, 0.0658, 0.4821], ["O", "4a", 0.2409, 0.4381, 0.1863], ["O", "4a", 0.3008, 0.3175, 0.4879], ["O", "4a", 0.3495, 0.1861, 0.1915], ["O", "4a", 0.3702, 0.362, 0.9834], ["O", "4a", 0.4191, 0.1351, 0.6914]], "relaxed_in": "r²SCAN+rVV10", "starting_structure": "a calculated one from the Open Quantum Materials Database"}, "ground_state": {"method": "r²SCAN+rVV10", "program": "dft", "energy_above_hull_meV_per_atom": 45, "magnetic_order": "none"}, "notes_on_the_results": {"notes": ["r²SCAN's gap with the coupling, 1.92 eV, is well under HSE06's with spin–orbit coupling, 3.44, which can make the spin splittings many times too large.", "Without the coupling, neither edge is a threefold level that lies clear of the other bands, so no split-off energy is given.", "Spins at the valence edge: the band's two branches lie 34 meV apart. The edge lies 0.092 Å⁻¹ from the zone-boundary point k = (0, 1, 0), where time reversal makes them meet, and 11 meV higher than the band there. Near that point they part by 2αk, with a linear coefficient α of 0.21 eV Å along [0 1 0] and next to nothing across it. The spins keep mostly to one axis, roughly along [1 0 0]. Their component along it makes up 100% of their squared length, with each direction of k weighted by its splitting squared. Rashba's pattern makes up 51% of the spins' squared length, with the same weights.", "Spins at the conduction edge: the band's two branches lie within 1 meV of each other. Near Γ they have no splitting that is linear in k, or one with a coefficient under 0.05 eV Å. The fit gives about 0.013, which is too small to be resolved here.", "The remaining notes are on the crystal's structure and ground state.", "The crystal lies 45 meV per atom above another structure of this formula, one from OQMD in space group P4_2/m."]}, "run_times": {"this_property": ["r²SCAN single point (24 atoms, 32 k-points): 18 s on 4 vCPUs (Intel Xeon).", "r²SCAN single point (24 atoms, 147 k-points): 26 s on 16 vCPUs (Intel Xeon).", "r²SCAN single point with band energies, 2 runs (24 atoms, 32 k-points): 23 s (bands at 78 k-points) and 31 s (bands at 24 k-points) on 16 vCPUs (Intel Xeon).", "r²SCAN+SOC single point with band energies (24 atoms, 32 k-points, with a search for the band edges over many further k-points): 2.0 min on 16 vCPUs (Intel Xeon).", "Together these used 55 vCPU-minutes."]}}